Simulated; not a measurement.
{"film": "amorphous In–Zn oxide (In:Zn = 1:1)", "defect": "one H in an oxygen vacancy", "series": "Single H atoms in oxygen vacancies in amorphous In–Zn oxide (In:Zn = 1:1), from site to site", "method": "Plane-wave PAW DFT in our DFT code, at the one k-point (¼, ¼, ¼) and at the film's own fixed lattice. r²SCAN found the structures, with the middle of a smooth cutoff at 330 eV in the searches and then at 540 eV. HSE06, DD-PBE0 and HISS are single points at those structures, at 510 eV. DD-PBE0 has 1/ε∞ = 0.248 of exact exchange, by the film's calculated ε∞, and HISS is a double range-separated hybrid. An even number of electrons was relaxed without spin, and then tested for a lower magnetic state in r²SCAN, but in the hybrids only at saddles with a narrow gap. \"HSE06, relaxed\" is no single point, but has each structure converged again in HSE06. At each charge DFT relaxed starting structures about the site, and for a full shell that stayed there a learned potential proposed more. The lowest form at the site was taken, which needn't be the lowest in the cell. Where hops were searched, it then settled, step by step, into any lower minimum that it reaches with its electrons kept, either over less than 0.2 eV or, if that minimum is no hop away, by a way no higher than its lowest hop. Values are for the settled form unless they say otherwise. Only forms with the H on metal were searched, and a hydroxyl beside trapped electrons may lie lower. Further electrons count as the defect's if a metal within 4.2 Å of the H has a good share of them, so their trap may be a new bond beside it. Some starts at −1 moved metals or an O by 1 to 3 Å to make room for one, and how fast such a form arises is unknown. The learned potential followed up only the first round of those starts, and only where that gave a new or lower form. A formation energy has the Fermi level at the conduction edge, counts O from ½O₂ and H from ½H₂ at rest, and has Kumagai and Oba's correction for a charge's images. A level (q/q′) is the Fermi level at which those charges tie. Levels are counted from the same method's conduction edge in the perfect cell, with its atoms at rest, so a negative one is in the gap and a positive one in the band. That edge is at Γ, from a 2×2×2 mesh. Electrons that spread over more than a quarter of the atoms are the band's, and give no value. Atoms' shares and charges, lengths and harmonic wavenumbers are r²SCAN's. A free energy adds the ideal gas and three modes for each atom that comes or goes, and no other change in the film's vibrations or edges. To see whether the glass itself had relaxed, each full shell's form was undone, with any missing O put back in the best of up to 25 holes. A form one hop away wasn't, and may include such a gain. It's the end of one of the lowest few hops, and others may end lower. In, Ga and Zn count as bonded to O within 2.65, 2.35 and 2.5 Å, and to H within 2.45, 2.2 and 2.25. A bond to O is broken or made if it passes that by 0.15 Å on both sides. Coordinates are in Å from the O, the vacant site, the H or the middle of two H.", "film's_making": "The film is modelled by 7 cubic, periodic and stoichiometric cells of 162 atoms, with no surface and no hydrogen of their own. A learned potential cooled each from a melt, at 10 K/ps from 1,900 to 700 K, at no pressure. 5 more of this film's cells were dropped for beginning to crystallise. r²SCAN relaxed the cells to zero pressure, though a cube keeps a shear stress of about 1 GPa, and aged them: it put a vacancy (neutral, and +2) or a proton at each O, or a hydride beside each metal atom, relaxed, undid that and relaxed again, and kept any form that was over 0.04 eV lower with no O–O or metal–metal bond. A wider search can still find lower ones. A sputtered or ALD film isn't made so, and its structure may differ.", "known_errors": "At 34 sites r²SCAN's search was repeated with twice the effort and another seed. Of their 60 forms, 49 kept their energy within 0.05 eV. Seven came out lower, by up to 0.4 eV (about 30% of r²SCAN's gap), and four higher, by up to 0.75. Forms in five compositions were relaxed again in cells eight times as large, in r²SCAN at the lower cutoff and with no new search. Some bare vacancies then gave their electrons to the band, and fell by 0.4 to 1.5 eV (30% of r²SCAN's gap or more), so the small cell can hold forms that a film wouldn't. They were all three neutral ones whose filled level lay within 0.3 eV of the conduction edge, three of 13 from there to 0.7, and seven of nine at +1 within 0.6, but none of 13 deeper forms. With electrons kept at the defect, 39 levels moved by 0.05 eV (root mean square; 4% of that gap), and 81 formation energies by 0.06, but 20 others, in which more than five atoms move over 0.5 Å, by 0.18 (15%). At the same structures, 16 r²SCAN levels differed in VASP by 0.04 eV, and 40 formation energies by 0.07 (root mean squares; 3 and 5% of the gap). From each method's conduction edge, 29 levels lay on average 0.57 eV higher in r²SCAN than in the RPA with G₀W₀'s edge, and 0.40 higher in HSE06 (19 and 14% of G₀W₀'s gap). DD-PBE0's and HISS's differed from the RPA's by 2 and 5% of it (root mean squares), though their gaps are 17% wider. Those tests were made before starts that rearrange the film were added at −1. With about twice the starts, that form's energy then stayed within 0.05 eV at 11 of 16 sites, fell at two, by up to 0.7 eV (about half of r²SCAN's gap), and rose at three, by up to 0.5. In cells eight times as large, 20 forms with two electrons trapped beside one H were relaxed again too. Five of the nine whose filled level lay over r²SCAN's conduction edge or within 0.3 eV of it gave them to the band, but none of 11 deeper ones. With their electrons kept, their levels moved by 0.05 eV (root mean square; 3% of r²SCAN's gap). ", "lab_check": "We found no measured thermodynamic level or formation energy of this defect in an amorphous film, so those and their trends with composition are unchecked. In crystalline ZnO, r²SCAN makes H on an O site a shallow donor, as is observed. Five of hydrogen's harmonic wavenumbers in crystalline ZnO and In₂O₃ were 5.3% from measured ones in r²SCAN (root mean square, with the stretches' anharmonicity taken out), which just misses our bar of 5%. This defect's two were 8% low and 5% high. HSE06's gap of amorphous InGaZnO₄ is 21% under measured ones, and DD-PBE0's and HISS's are 8 to 9% over.", "cell": {"atoms": "In36 Zn36 O90", "side_Å": 12.79, "film's_density_g/cm³": 6.32}, "site": "cell 5, site 97 (In2Zn2), an O that was chosen at random, apart from its cell's others", "that_O_in_the_perfect_film": {"its_metals_(and_how_many_O_each_has)": "Zn at 1.96 Å (4 O), In at 2.09 Å (4 O), In at 2.14 Å (6 O), Zn at 2.22 Å (5 O)", "Bader_charge_e": -1.29, "electron's_potential_energy_over_the_mean_at_O_eV": 0.11, "atoms_within_3.5_Å_xyz": "O 0.00 0.00 0.00; Zn -1.07 0.03 -1.63; In 1.11 -1.61 0.75; In -0.55 1.57 1.35; Zn 1.27 1.33 -1.24; O 1.33 2.44 0.34; O -1.83 2.24 -0.19; O 2.37 -0.14 -1.74; O -2.24 0.29 1.90; O 2.67 -0.36 1.24; O -2.22 -2.02 -0.06; O -0.19 1.66 -2.58; O 1.11 -2.80 -0.95; O -0.53 -1.47 -2.84; O 0.84 1.24 3.05"}, "cell's_gap_eV": {"r²SCAN": 0.99, "HSE06": 2.07, "DD-PBE0": 2.74, "HISS": 2.95, "HSE06, relaxed": 2.12}, "calculated_static_permittivity_in_the_correction": 14.6, "charges": [{"charge": "+1", "starting_structures": "28", "hydrogen_is": "H on metal", "hydrogen": [{"nearest_O_Å": 2.738, "its_metals": "Zn at 1.68 Å (3 O), In at 2.08 Å (5 O)", "Bader_charge_e": -0.46}], "from_the_chosen_site_Å": 0.23, "film's_change": {"furthest_move": "In by 0.90 Å", "move_over_0.5_Å": "1 In and 1 O", "bonds_broken": "1 Zn–O", "bonds_made": "1 In–O"}, "atoms_within_3.5_Å_xyz": "H 0.00 0.00 0.00; Zn -0.79 0.04 -1.48; In -0.36 1.49 1.41; Zn 1.59 1.50 -1.33; O -1.65 2.18 -0.11; O 1.46 2.31 0.42; O -2.01 0.21 1.99; O -2.03 -2.08 0.10; O -0.01 1.64 -2.50; O 2.53 -0.13 -1.66; O -0.31 -1.52 -2.64; O 2.82 -0.42 1.32; In 1.82 -2.20 1.38; O 1.37 -2.80 -0.65; O -2.74 -0.04 -1.95; O 1.01 1.18 3.11; In -3.47 -0.30 0.08", "H's_wavenumbers_cm⁻¹": [1285, 917, 670], "formation_energy_eV": {"r²SCAN": 2.48, "HSE06": 2.52, "DD-PBE0": 2.82, "HISS": 3.15, "HSE06, relaxed": 2.57}, "of_which_the_images'_correction_in_r²SCAN_eV": 0.06, "to_add_for_a_free_energy_eV": {"for its H, against 0.05 bar of H₂": {"100 °C": 0.29}, "note": "Those two gases can't be in equilibrium together. In H₂, water sets a far lower potential for O, which wasn't calculated."}}, {"charge": "0", "starting_structures": "5, of which 3 gave electrons to the conduction band", "hydrogen_is": "H on metal", "hydrogen": [{"nearest_O_Å": 2.394, "its_metals": "Zn at 1.59 Å (3 O), Zn at 1.84 Å (4 O), In at 2.34 Å (6 O)", "Bader_charge_e": -0.43}], "trapped_electrons": {"of_the_highest_filled_level": "In with 4 O has 17% (and gains 0.30 e), In with 5 O has 10% (and gains 0.25 e)", "closest_of_those_metals": "In–In at 3.34 Å, against 3.46 in the perfect film"}, "from_the_chosen_site_Å": 0.61, "film's_change": {"furthest_move": "O by 2.66 Å", "move_over_0.5_Å": "1 O, 1 Zn and 1 In", "bonds_broken": "3 In–O and 3 Zn–O", "bonds_made": "4 In–O and 2 Zn–O"}, "trapped_electrons'_Kohn–Sham_level_eV": {"r²SCAN": 0.11, "HSE06": -0.33, "DD-PBE0": -0.96, "HISS": -0.8, "HSE06, relaxed": -0.42}, "formation_energy_eV": {"r²SCAN": 5.1, "HSE06": 4.99, "DD-PBE0": 5.0, "HISS": 5.44, "HSE06, relaxed": 4.99}}, {"charge": "−1", "starting_structures": "104, of which 84 gave electrons to the conduction band and 5 trapped their charge elsewhere in the film", "hydrogen_is": "H on metal", "hydrogen": [{"nearest_O_Å": 2.633, "its_metals": "Zn at 1.73 Å (4 O), In at 2.00 Å (5 O)", "Bader_charge_e": -0.46}], "trapped_electrons": {"of_the_highest_filled_level": "In with 4 O has 25% (and gains 0.84 e), In with 5 O has 8% (and gains 0.23 e)", "closest_of_those_metals": "In–In at 3.19 Å, against 3.63 in the perfect film"}, "from_the_chosen_site_Å": 0.2, "film's_change": {"furthest_move": "O by 2.07 Å", "move_over_0.5_Å": "4 O, 1 In and 1 Zn", "bonds_broken": "4 In–O and 2 Zn–O", "bonds_made": "5 In–O and 2 Zn–O"}, "atoms_within_3.5_Å_xyz": "H 0.00 0.00 0.00; Zn -1.00 -0.05 -1.41; In -0.41 1.36 1.40; Zn 1.41 1.39 -1.31; O -2.11 1.58 -0.01; O 1.43 2.25 0.43; O -1.95 -1.92 0.04; O -0.24 1.59 -2.41; O 2.40 -0.21 -1.62; O -1.80 0.15 2.44; O -0.46 -1.53 -2.70; O 2.78 -0.58 1.38; O 1.20 -3.06 -0.87", "H's_wavenumbers_cm⁻¹": [1198, 1016, 722], "trapped_electrons'_Kohn–Sham_level_eV": {"r²SCAN": -0.22, "HSE06": -0.75, "DD-PBE0": -1.39, "HISS": -1.25, "HSE06, relaxed": -0.82}, "formation_energy_eV": {"r²SCAN": 5.0, "HSE06": 4.78, "DD-PBE0": 4.49, "HISS": 5.13, "HSE06, relaxed": 4.74}, "of_which_the_images'_correction_in_r²SCAN_eV": 0.1, "to_add_for_a_free_energy_eV": {"note": "Those two gases can't be in equilibrium together. In H₂, water sets a far lower potential for O, which wasn't calculated."}}], "level_(+1/−1)_from_the_conduction_edge_eV": {"r²SCAN": 1.26, "HSE06": 1.13, "DD-PBE0": 0.84, "HISS": 0.99, "HSE06, relaxed": 1.09}, "stable_charge_at_the_conduction_edge,_before_any_hop": {"r²SCAN": "+1", "HSE06": "+1", "DD-PBE0": "+1", "HISS": "+1", "HSE06, relaxed": "+1"}, "those_methods_agree_on_it": true, "formation_energy_of_this_site's_vacancy_with_no_H,_before_any_settling_elsewhere,_by_charge_eV": {"+2": {"r²SCAN": 2.25, "HSE06": 2.45, "DD-PBE0": 3.06, "HISS": 3.69, "HSE06, relaxed": 2.55}, "0": {"r²SCAN": 3.46, "HSE06": 3.22, "DD-PBE0": 3.25, "HISS": 3.76, "HSE06, relaxed": 3.22}}, "energy_of_filling_it_from_H₂,_for_each_H,_with_electrons_at_the_conduction_edge_eV": {"from charge 0 to +1": {"r²SCAN": -0.98, "HSE06": -0.71, "DD-PBE0": -0.43, "HISS": -0.61, "HSE06, relaxed": -0.65}, "from charge +2 to +1": {"r²SCAN": 0.23, "HSE06": 0.06, "DD-PBE0": -0.24, "HISS": -0.54, "HSE06, relaxed": 0.02}}, "notes": ["At charge 0, in r²SCAN, HSE06 and relaxed HSE06, the highest filled level lies over the conduction edge or within 0.6 eV of it, so in a larger cell the band may take its electrons.", "At charge −1, in r²SCAN, the highest filled level lies over the conduction edge or within 0.3 eV of it, so in a larger cell the band may take its electrons.", "At charge −1, a start whose charge was trapped further off, and so doesn't count as this defect's, lay 0.9 eV lower in the search.", "At charge −1, the film doesn't go back once the defect is undone, but in r²SCAN stays 0.94 eV over where it began."], "note_on_the_runs": "A run of rough relaxations has up to four, with the time of all and the steps of the longest.", "run_times": ["rough r²SCAN relaxations of a search, in our DFT code, 14 runs (162 atoms): 44 to 420 s each on 8 vCPUs (AMD EPYC).", "relaxations with a learned potential, and not DFT (162 atoms): 5 s on one shared H100.", "rough r²SCAN relaxations of a search, in our DFT code, 43 runs (162 atoms): 109 to 5,402 s each on 4 vCPUs (AMD EPYC, AMD EPYC 9755, Intel Xeon).", "r²SCAN relaxation and single point, in our DFT code, 4 runs (162 atoms): 292 to 369 s each on 8 vCPUs (AMD EPYC, AMD EPYC 9755).", "single points in HSE06, DD-PBE0, HISS, with the search for lower states, in our DFT code, 2 runs (162 atoms): 35 to 38 s each on one H200.", "HSE06 relaxation and single point, in our DFT code, 3 runs (162 atoms): 23 to 56 s each on one H100.", "r²SCAN force constants by finite differences, in our DFT code, 3 runs (162 atoms): 255 to 519 s each on 8 vCPUs (AMD EPYC, AMD EPYC 9755, Intel Xeon).", "single points in HSE06, DD-PBE0, HISS, with the search for lower states, in our DFT code, 2 runs (162 atoms): 41 to 154 s each on one H100.", "the molecule O₂ in each method, in our DFT code (2 atoms): 44 s on one H200.", "the molecule H₂ in each method, in our DFT code (2 atoms): 56 s on one H200.", "r²SCAN relaxation and single point, in our DFT code (162 atoms): 14 s on one H200.", "HSE06 relaxation and single point, in our DFT code (162 atoms): 26 s on one H200.", "single points in r²SCAN, HSE06, DD-PBE0, HISS, with the search for lower states, in our DFT code (162 atoms): 119 s on one H200.", "single points in HSE06, with the search for lower states, in our DFT code (162 atoms): 34 s on one H200."]}